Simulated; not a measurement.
{"formula": "Li4FePo3O12", "space_group": "P2", "property": "effective masses", "method": {"name": "r²SCAN without spin–orbit coupling or phonons, as the bare bands' conductivity masses, averaged over each edge's carriers at 300 K", "program": "The DFT code and BoltzTraP2 26.3.1"}, "notes": ["A carrier's mass is the harmonic mean over directions.", "The distance to the next band is the least at one k-point, among the states within 0.1 eV of the edge.", "Spin–orbit coupling on its heavy atoms can change the masses markedly.", "The moments are held in their order, which a real crystal may have lost at 300 K. Another order, even of nearly the same energy, can halve or double a heavy mass.", "Values are capped at 50 mₑ. A heavier mass is only rough, and the interpolation's noise can make it far too light.", "The remaining notes are on the crystal's structure and ground state.", "Nearly all the compounds of Po from which the hull is built are copies of like elements' compounds, so a missing competing phase is likelier than usual.", "The ground state leaves out spin–orbit coupling, which may narrow or close its gap.", "Without spin–orbit coupling, the gap in r²SCAN of a compound of Pb, Bi or Po can be far wider than the real one, as it is in PbTe and Bi₂Te₃.", "r²SCAN can choose the wrong magnetic order, or give one to a crystal that really has none."], "caution": "Some of these results are doubtful; see the notes after them.", "values": {"electron_mass_mₑ": 7.6, "electron_masses_by_direction_mₑ": {"along [101]": 2.8, "along b": "over 50", "at 4° from [10−1]": "over 50"}, "electron_density_of_states_mass_mₑ": 9.6, "effective_density_of_conduction_states_at_300_K_per_cm3": 7.4e+20, "distance_to_the_next_conduction_band_of_its_spin_eV": 0.71, "hole_mass_mₑ": 7.2, "hole_masses_by_direction_mₑ": {"along b": 4.9, "at 20° from the normal to the ab plane": 6.1, "at 20° from a": 20}, "hole_density_of_states_mass_mₑ": 9.0, "effective_density_of_valence_states_at_300_K_per_cm3": 6.8e+20, "distance_to_the_next_valence_band_of_its_spin_eV": 0.0}, "structure": {"cell": {"a": 5.035, "b": 8.867, "c": 5.319, "beta": 92.14}, "sites": [["Li", "1a", 0, 0, 0], ["Li", "1b", 0, 0.4106, 0.5], ["Li", "1c", 0.5, 0.8484, 0], ["Li", "1d", 0.5, 0.5273, 0.5], ["Fe", "1a", 0, 0.606, 0], ["Po", "1b", 0, 0.7802, 0.5], ["Po", "1c", 0.5, 0.3163, 0], ["Po", "1d", 0.5, 0.1005, 0.5], ["O", "2e", 0.2033, 0.7836, 0.1818], ["O", "2e", 0.2067, 0.6135, 0.6854], ["O", "2e", 0.2405, 0.9426, 0.6795], ["O", "2e", 0.2533, 0.4631, 0.164], ["O", "2e", 0.2844, 0.2849, 0.6663], ["O", "2e", 0.2813, 0.1357, 0.1572]], "relaxed_in": "r²SCAN", "starting_structure": "a guess, made by putting other elements into another crystal's structure, with its cell estimated from like compounds, by learned potentials and a fit to DFT's volumes"}, "ground_state": {"method": "r²SCAN", "program": "dft", "energy_above_hull_meV_per_atom": 122, "magnetic_order": "antiferromagnetic"}, "notes_on_the_results": {"notes": ["Electrons: 2.79 mₑ along [101], 52 along b and 57 at 4° from [10−1], with a harmonic mean of 7.60. Their density-of-states mass, with all bands and valleys, is 9.56 mₑ. At the edge's own wavevector, the next band of its spin lies 0.88 eV higher. Among the states within 0.1 eV of the edge, that vertical distance falls to about 0.71 eV.", "The gap of these bands, 0.35 eV, is well under HSE06's, 1.01, but HSE06 can overstate the gaps of such compounds, so either may be the nearer.", "The real crystal may be a metal, without these band edges.", "The magnetic cell is twice as large as the crystal's primitive cell. That folds the bands, so the next band can be the same one, brought from another wavevector.", "The remaining notes are on the crystal's structure and ground state.", "Another structure of this formula, one built by analogy with a form of Li₄FeTe₃O₁₂, in space group P1, lies 13 meV per atom below the crystal.", "A further run with spin–orbit coupling ended with markedly other moments than the ground state's, which may or may not be the coupling's doing."], "on_the_method": {"known_error": "We have no test on magnets or on bands as narrow as its electrons' and holes', whose masses depend strongly on the functional, and whose real carriers often hop as small polarons."}}, "run_times": {"this_property": ["r²SCAN single point with band energies, 6 runs (40 atoms, 200 k-points, spin-polarised): from 1.9 min (bands at 2 k-points) to 26 min (bands at 268 k-points) on 16 vCPUs, summing to 63 min.", "BoltzTraP2, band interpolation and Boltzmann transport (40 atoms, 8 bands, 328 irreducible k-points): 4 s on 4 vCPUs (AMD EPYC).", "Together these used 17 vCPU-hours."]}}